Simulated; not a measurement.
{"formula": "C10H10BrNO3S", "space_group": "P-1", "property": "spin–orbit splittings at the band edges", "method": {"name": "r²SCAN with spin–orbit coupling", "program": "dft", "known_error": "In our tests on 11 semiconductors with no atom heavier than tellurium, r²SCAN's split-off energies were typically 5% under the measured ones (in Carrier and Wei, arXiv:cond-mat/0403409), while its gaps are usually too narrow, and its spin splittings have had only one test against measurement (Sakano et al., arXiv:1205.3005)."}, "notes": ["The bands, and so the gap, were made self-consistent with spin–orbit coupling, with no atom moved.", "The crystal has an inversion, which with time reversal keeps every level twofold, so no band's spins are split.", "Coordinates of k are in the reciprocal axes of the conventional cell.", "The remaining notes are on the crystal's structure and ground state.", "In a crystal of molecules, the gap in r²SCAN+rVV10 was typically 35 to 45% narrower than by G₀W₀ in our tests."], "values": {"r²SCAN_gap_without_the_coupling_eV": 2.54, "r²SCAN_gap_with_the_coupling_eV": 2.54, "valence_top_at": "near k = (0.17, −0.33, 0)", "conduction_bottom_at": "zone-boundary point k = (0.5, 0, 0)", "valence_spin_splitting_meV": 0, "valence_spin_splitting_coefficient_α_eV_Å": 0, "conduction_spin_splitting_meV": 0, "conduction_spin_splitting_coefficient_α_eV_Å": 0}, "structure": {"cell": {"a": 7.549, "b": 7.875, "c": 10.408, "alpha": 85.9, "beta": 76.13, "gamma": 64.1}, "sites": [["C", "2i", 0.139, 0.0838, 0.2106], ["C", "2i", 0.192, 0.3206, 0.6779], ["C", "2i", 0.2017, 0.1583, 0.6252], ["C", "2i", 0.2268, 0.454, 0.597], ["C", "2i", 0.2522, 0.1276, 0.4894], ["C", "2i", 0.2766, 0.4252, 0.4592], ["C", "2i", 0.2947, 0.2575, 0.4039], ["C", "2i", 0.3051, 0.5759, 0.3788], ["C", "2i", 0.3515, 0.0534, 0.2103], ["C", "2i", 0.3583, 0.5498, 0.2292], ["H", "2i", 0.0457, 0.0989, 0.3109], ["H", "2i", 0.0644, 0.21, 0.1578], ["H", "2i", 0.1457, 0.9635, 0.1602], ["H", "2i", 0.1753, 0.0531, 0.6893], ["H", "2i", 0.2186, 0.5816, 0.6365], ["H", "2i", 0.2205, 0.6013, 0.192], ["H", "2i", 0.2619, -0.001, 0.4515], ["H", "2i", 0.4275, 0.9292, 0.2648], ["H", "2i", 0.4427, 0.0311, 0.1094], ["H", "2i", 0.4472, 0.6253, 0.1826], ["O", "2i", 0.2828, 0.7226, 0.4269], ["O", "2i", 0.3105, 0.7557, 0.7812], ["O", "2i", 0.4886, 0.7177, 0.9599], ["N", "2i", 0.3517, 0.2203, 0.267], ["S", "2i", 0.4972, 0.6893, 0.8234], ["Br", "2i", 0.1334, 0.3539, 0.8652]], "relaxed_in": "r²SCAN+rVV10", "starting_structure": "a measured one from the Crystallography Open Database"}, "ground_state": {"method": "r²SCAN+rVV10", "program": "dft", "energy_above_hull_meV_per_atom": 287, "magnetic_order": "none"}, "notes_on_the_results": {"notes": ["Without the coupling, neither edge is a threefold level that lies clear of the other bands, so no split-off energy is given.", "The remaining notes are on the crystal's structure and ground state.", "Its volume ends 6% smaller than in the measured structure from which it began. The calculation leaves out thermal and zero-point expansion."]}, "run_times": {"this_property": ["r²SCAN single point, 2 runs (52 atoms): 9 s (18 k-points) and 16 s (75 k-points) on 16 vCPUs (AMD EPYC).", "r²SCAN single point with band energies, 3 runs (52 atoms, 18 k-points): from 11 s (bands at 30 k-points) to 27 s (bands at 94 k-points) on 16 vCPUs, summing to 50 s.", "r²SCAN+SOC single point with band energies (52 atoms, 18 k-points, with a search for the band edges over many further k-points): 22 s on 16 vCPUs (AMD EPYC).", "Together these used 26 vCPU-minutes."]}}